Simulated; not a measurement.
{"material": "amorphous Zn₆₉Ga₂₀Sn₁₁ oxide", "family": "amorphous oxide semiconductors", "design": {"base": "Zn", "second": "Sn", "second_percent": 11, "third": "Ga", "third_percent": 20, "fourth": null, "fourth_percent": 0}, "nominal_atomic_percent": {"Ga": 9.05, "O": 54.75, "Sn": 4.98, "Zn": 31.22}, "method": "One cell of this glass, which learned potentials quenched from the melt and DFT then relaxed. One cell's values scatter about the glass's. Springs kept the hot anions from pairing. So fast a quench leaves more disorder than a real glass has, and the composition may really crystallise or unmix. VASP then calculated the cells in r²SCAN+rVV10 at one k-point, without spin. A cell counts as relaxed if no force is over 0.15 eV/Å. A learned potential proposes how the ions follow a strain or a field, and directions in which it slides are pinned. That can leave one cell's modulus a fifth too high. The moduli are Voigt's averages, an upper bound. Neighbours are counted within 1.32 times the cation's usual distance to its three nearest anions, and their means are over the cations. The mean bond length averages each kind of bond's median. The formation energy is from the elements' crystals and molecules, whose runs had their own cutoff and k-meshes, with no correction. The electrons' responses are plain r²SCAN's. The spectrum is of independent electrons on a finer mesh, with the empty bands raised by HSE06's shift. Tauc's line is fitted where α is 30,000 to 200,000 per cm, and no gap is given where it ends well below the cells' lowest transitions. The index is at 633 nm, from ε∞ in a finite field, with that spectrum's dispersion.", "check_against_measurements": {"summary": "Against measurements on dense films and bulk glasses of oxides and oxynitrides, this method's mean error, and its root-mean-square error in a change, were: density 1% low and 5% (45 cases); Young's modulus 18% low and 21% (29 cases); index 1% high and 3% (34 cases); dielectric constant κ 3% low and 37% (76 cases); Tauc gap 13% low and 23% (31 cases, and 1 with no value). Over amorphous materials of all sorts, they were 1% high and 2% for 50 bond lengths, and 1% high and 13% for 53 coordination numbers. No formation energy or thermal conductivity was compared.", "properties": {"density": {"bar": "met", "least_change_taken_as_resolved": "12%"}, "Young's modulus": {"bar": "missed, with an error in a change of 21% (23% among films), against a bar of 11% and 64% for predicting no change", "least_change_taken_as_resolved": "26%"}, "refractive index": {"bar": "missed, with an error in a change of 4.1% among films, against a bar of 3.5% and 19% for predicting no change", "least_change_taken_as_resolved": "7%"}, "dielectric constant κ": {"bar": "missed, with an error in a change of 37% (45% among films), against a bar of 15% and 90% for predicting no change", "least_change_taken_as_resolved": "57%"}, "mean bond length": {"bar": "missed, with an error in a change of 2.7% among films, against a bar of 2% and 22% for predicting no change", "least_change_taken_as_resolved": "4%"}, "mean coordination number": {"bar": "missed, with an error in a change of 13% (15% among films), against a bar of 10% and 69% for predicting no change", "least_change_taken_as_resolved": "17%"}}}, "atoms_in_the_cell": {"Ga": 8, "O": 52, "Sn": 5, "Zn": 30}, "density_g_per_cm3": 5.744, "youngs_modulus_gpa": 102.351, "mean_coordination": 4.395, "mean_bond_length_angstrom": 1.981, "formation_energy_ev_per_atom": -1.683, "bulk_modulus_gpa": 88.43, "shear_modulus_gpa": 39.152, "failures": [], "structure_from_the_learned_potential": {"cubic_cell_side_angstrom": 10.511, "positions_angstrom": {"Ga": [[7.521, 3.266, 10.112], [2.465, 9.806, 8.761], [4.168, 7.803, 2.204], [2.686, 0.187, 1.398], [8.075, 9.7, 9.287], [4.516, 9.841, 4.239], [9.288, 4.821, 7.682], [1.726, 3.214, 1.941]], "O": [[9.323, 0.518, 9.215], [7.136, 6.756, 5.243], [0.818, 2.811, 8.288], [3.047, 9.43, 2.736], [6.633, 1.437, 2.804], [8.699, 3.348, 8.623], [9.283, 1.97, 3.844], [8.132, 6.264, 7.954], [0.802, 10.345, 4.616], [3.879, 8.233, 0.412], [9.183, 4.536, 5.839], [1.796, 10.508, 10.301], [8.214, 9.819, 3.472], [6.639, 9.791, 0.054], [1.734, 2.82, 5.397], [0.938, 3.518, 0.321], [0.72, 6.751, 0.993], [4.009, 1.149, 3.976], [1.597, 1.418, 2.324], [6.863, 2.589, 5.437], [6.344, 4.43, 7.159], [6.403, 6.711, 10.135], [6.128, 3.964, 0.626], [0.102, 9.554, 1.827], [6.914, 8.981, 8.057], [1.99, 8.054, 8.59], [8.755, 0.566, 6.363], [3.048, 5.421, 10.025], [4.269, 0.983, 0.936], [3.699, 9.095, 5.727], [5.553, 8.827, 3.002], [5.137, 6.106, 2.033], [4.342, 10.006, 8.772], [1.606, 0.163, 7.387], [6.454, 2.045, 8.96], [2.979, 6.779, 3.218], [9.893, 8.205, 6.672], [0.768, 4.239, 3.137], [0.162, 5.584, 8.688], [3.561, 3.64, 2.128], [7.958, 7.316, 2.098], [7.437, 4.473, 3.234], [8.651, 2.316, 0.69], [0.157, 7.388, 3.754], [6.086, 10.273, 5.311], [4.739, 4.331, 4.934], [3.323, 3.771, 7.694], [8.51, 5.094, 0.3], [2.005, 6.207, 6.15], [4.229, 1.511, 6.855], [4.73, 7.255, 7.97], [9.379, 8.406, 9.757]], "Sn": [[7.014, 5.639, 1.584], [7.652, 0.874, 4.684], [5.359, 8.341, 9.536], [2.252, 2.055, 7.188], [7.078, 4.675, 5.268]], "Zn": [[4.999, 10.117, 6.9], [5.187, 3.036, 7.776], [4.934, 2.346, 5.167], [7.913, 7.8, 6.733], [1.244, 6.045, 2.806], [7.293, 8.038, 3.81], [4.341, 4.702, 0.57], [2.307, 7.122, 10.359], [10.456, 10.102, 6.343], [4.853, 2.138, 2.363], [3.209, 7.555, 6.799], [6.099, 5.97, 8.142], [5.355, 0.852, 9.949], [9.784, 7.823, 1.951], [10.447, 10.027, 0.012], [1.845, 4.385, 8.995], [2.084, 1.23, 4.255], [8.125, 2.777, 2.446], [10.192, 2.314, 9.844], [3.059, 4.67, 5.953], [0.367, 6.931, 5.566], [0.125, 7.54, 8.367], [1.45, 8.804, 3.593], [10.082, 0.343, 3.098], [4.027, 5.157, 3.383], [8.212, 1.706, 7.739], [10.446, 5.155, 0.267], [8.342, 6.798, 9.82], [6.818, 10.139, 1.995], [10.396, 3.435, 4.688]]}}, "structure_relaxed_by_dft": {"cubic_cell_side_angstrom": 10.448, "positions_angstrom": {"Ga": [[7.478, 3.223, 10.057], [2.418, 9.786, 8.708], [4.139, 7.784, 2.185], [2.573, 0.138, 1.41], [7.989, 9.685, 9.165], [4.511, 9.807, 4.136], [9.268, 4.808, 7.667], [1.712, 3.196, 1.909]], "O": [[9.243, 0.559, 9.059], [7.051, 6.718, 5.207], [0.738, 2.875, 8.123], [3.038, 9.37, 2.758], [6.629, 1.42, 2.784], [8.61, 3.335, 8.533], [9.277, 1.932, 3.856], [8.079, 6.24, 7.918], [0.881, 10.242, 4.634], [3.812, 8.222, 0.401], [9.276, 4.713, 5.769], [1.741, 0.123, 10.196], [8.209, 9.727, 3.447], [6.588, 9.73, 0.034], [1.778, 2.857, 5.328], [0.972, 3.488, 0.257], [0.721, 6.71, 1.029], [4.024, 1.186, 3.932], [1.546, 1.42, 2.346], [6.889, 2.566, 5.448], [6.312, 4.387, 7.134], [6.352, 6.669, 10.073], [6.081, 3.897, 0.665], [0.116, 9.56, 1.72], [6.798, 8.956, 7.963], [1.957, 8.025, 8.53], [8.654, 0.486, 6.323], [3.071, 5.441, 9.925], [4.163, 0.987, 0.933], [3.546, 8.952, 5.541], [5.575, 8.778, 2.929], [5.106, 6.082, 2.016], [4.292, 9.945, 8.696], [1.562, 0.18, 7.318], [6.399, 2.007, 8.916], [3.003, 6.778, 3.305], [9.785, 8.102, 6.58], [0.705, 4.24, 3.056], [0.17, 5.588, 8.698], [3.534, 3.645, 2.127], [7.989, 7.245, 2.08], [7.415, 4.436, 3.234], [8.639, 2.267, 0.674], [0.263, 7.394, 3.838], [6.026, 10.18, 5.267], [4.759, 4.32, 4.919], [3.309, 3.75, 7.662], [8.448, 5.032, 0.293], [1.885, 6.142, 6.079], [4.183, 1.476, 6.808], [4.686, 7.216, 7.881], [9.297, 8.393, 9.63]], "Sn": [[6.984, 5.599, 1.589], [7.621, 0.841, 4.631], [5.297, 8.287, 9.472], [2.216, 2.061, 7.127], [6.982, 4.665, 5.235]], "Zn": [[4.938, 9.996, 6.833], [5.139, 3.005, 7.767], [4.939, 2.329, 5.162], [7.822, 7.786, 6.694], [1.267, 6.046, 2.841], [7.265, 7.975, 3.768], [4.316, 4.679, 0.553], [2.24, 7.097, 10.31], [10.365, 9.984, 6.288], [4.854, 2.143, 2.305], [3.093, 7.447, 6.811], [6.066, 5.925, 8.121], [5.268, 0.844, 9.905], [9.825, 7.857, 2.095], [10.328, 10.004, 10.392], [1.838, 4.391, 8.932], [2.107, 1.218, 4.237], [8.16, 2.752, 2.436], [10.149, 2.291, 9.728], [3.019, 4.655, 5.909], [0.024, 6.529, 5.518], [0.101, 7.518, 8.268], [1.856, 8.546, 4.201], [10.147, 0.286, 3.118], [4.023, 5.132, 3.37], [8.105, 1.732, 7.609], [10.379, 5.115, 0.329], [8.317, 6.771, 9.791], [6.858, 10.063, 1.942], [10.372, 3.408, 4.648]]}}, "run_times": ["melt and quench on the learned potential PET-MAD-S 1.6 (with VASP's single points, to correct its pressure), 6 runs (95 to 104 atoms): 2,705 to 4,259 s each on 16 vCPUs (AMD EPYC, Intel Xeon).", "r²SCAN+rVV10 relaxation in VASP, 6 runs (95 to 104 atoms): 753 to 2,864 s each on 16 vCPUs (AMD EPYC, Intel Xeon).", "r²SCAN response to a field in VASP, 4 runs (97 to 104 atoms): 2,752 to 4,043 s each on 16 vCPUs (AMD EPYC).", "r²SCAN response to a field in VASP (again, by damped steps, as the Born charges had missed their sum rule), 2 runs (104 atoms): 3,910 to 8,312 s each on 16 vCPUs (AMD EPYC, Intel Xeon).", "r²SCAN+rVV10 force constants in VASP, 4 runs (97 to 104 atoms): 1,787 to 2,264 s each on 16 vCPUs (AMD EPYC, Intel Xeon).", "r²SCAN+rVV10 elastic constants in VASP, 6 runs (95 to 104 atoms): 2,384 to 3,729 s each on 16 vCPUs (AMD EPYC, Intel Xeon).", "HSE06 levels in VASP, 4 runs (97 to 104 atoms): 438 to 676 s each on 16 vCPUs (AMD EPYC, Intel Xeon).", "r²SCAN optical spectrum in VASP, 4 runs (97 to 104 atoms): 1,914 to 2,560 s each on 16 vCPUs (AMD EPYC, Intel Xeon)."]}